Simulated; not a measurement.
{"formula": "Rh2ZrSi", "space_group": "Cmcm", "property": "orbital make-up of the electronic states", "method": {"name": "r²SCAN, with Löwdin's projections of the states", "program": "our DFT code", "known_error": "In our tests on 61 crystals, our DFT code and VASP agreed within 0.05 eV on a centre and 1 point on a share nine times in ten, but another choice of orbitals often changes a share by 10 to 60% of itself, and typically moves a centre by 0.1 eV, or by 0.3 for an early metal's d and 0.7 for a metal's p."}, "notes": ["Our DFT code projects the states on free atoms' orbitals, made orthogonal by Löwdin's method, and our own script averages over energy, so counts and shares are approximate.", "A shell's centre is the mean energy of the middle 80% of its filled states, over all its element's atoms, and its marks are the means around their 10% and 90% points. Its count includes its share of the bonds, so a formally empty shell has one too.", "Energies are from the Fermi level, and states are counted down to −12 eV, or −17 for Zr 4d and Si 3p. A shell may have gaps between its marks, so its centre is a mean and needn't be a level. Weight in a distant band can pull a mark far out, and the centre too.", "Densities of states are of both spins, and are converged to about 5%, except beside narrow peaks and in dips. Those at the Fermi level are averaged over about 0.1 eV, so beside a steep edge they take in its tail.", "The rest of the states lies in shells that aren't named, such as most elements' outer s, or in no orbital, as between the atoms. Most metals' empty p shells aren't projected on, so their neighbours' counts and shares take in part of that weight."], "structure": {"cell": {"a": 3.603, "b": 9.824, "c": 6.933}, "sites": [["Rh", "8f", 0, 0.14, 0.0491], ["Zr", "4c", 0, 0.4439, 0.25], ["Si", "4c", 0, 0.7257, 0.25]], "relaxed_in": "r²SCAN", "starting_structure": "a calculated one from the Open Quantum Materials Database"}, "values": {"filled_shells": {"Rh 4d": {"electrons_per_atom": 8.3, "centre_eV": -2.79, "lower_mark_eV": -4.9, "upper_mark_eV": -0.8}, "Zr 4d": {"electrons_per_atom": 2.9, "centre_eV": -2.42, "lower_mark_eV": -5.7, "upper_mark_eV": -0.4}, "Si 3p": {"electrons_per_atom": 2.7, "centre_eV": -4.15, "lower_mark_eV": -5.8, "upper_mark_eV": -1.0}}, "states_at_the_fermi_level_per_eV_per_atom": 0.52, "mean_states_per_eV_per_atom_in_ranges_from_the_fermi_level": {"−1.5 to 0 eV": 0.94, "−0.3 to 0 eV": 0.72, "0 to 0.3 eV": 0.39, "0 to 1.5 eV": 0.43}, "shares_at_the_fermi_level_percent": {"Rh 4d": 45, "Zr 4d": 29, "Si 3p": 12, "the rest": 15}, "states_at_the_fermi_level_per_eV_per_atom_of_its_element": {"Rh 4d": 0.46, "Zr 4d": 0.6, "Si 3p": 0.24}}, "ground_state": {"method": "r²SCAN", "program": "our DFT code", "energy_above_hull_meV_per_atom": 22, "magnetic_order": "none"}, "notes_on_the_results": {"notes": ["Within 1.5 eV of the Fermi level the density of states, per eV and atom and averaged over about 0.1 eV, is highest (1.18) at −1.05 eV. Within 1.5 eV of the Fermi level it is lowest (0.28) at +0.55 eV."]}, "run_times": {"this_property": ["Our DFT code, r²SCAN single point with density of states (8 atoms, 605 k-points, 3,610-point k-mesh for the density of states): 25 s on 16 vCPUs (AMD EPYC)."]}}